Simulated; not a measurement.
{"subject": "Diffusion of one Ta adatom on bare monoclinic HfO₂(-111)", "series": ["Adatoms on bare monoclinic HfO₂(-111), in which the adatom changes", "Ta adatoms on bare faces of compounds and semiconductors, in which the substrate changes"], "substrate": "The cell has Hf₃₆O₇₂ and one adatom, in 11.87 × 12.09 Å at 114°, and is 24.3 Å high. The slab was cut from the bulk crystal, with 3 trilayers, of which the lowest is held. Its back is bare. Its lattice constants are r²SCAN+rVV10's. The clean slab was relaxed in each semilocal method, also from one random shake, which found nothing lower by over 0.02 eV.", "method": {"r²SCAN+rVV10": "Plane-wave PAW in the DFT code, with a cutoff of 570 eV (the middle of a smooth one), 2 × 2 k-points centred on Γ, Gaussian smearing of 0.01 eV extrapolated to zero, and a dipole correction. Spin is collinear, with a free moment. Each site and saddle is converged to 0.03 eV/Å on DFT's own forces, and each saddle's DFT curvature along its path is negative or nearly zero, unless a doubt says otherwise. Forces had an SCF tolerance of 1e-6 eV an atom, which is looser than the default. Each energy had the default, and the program's search for lower electronic states.", "rev-vdW-DF2": "Converged in the same way in the same cell, with a cutoff of 510 eV. Its points began at r²SCAN+rVV10's, and it had no search of its own for other sites or paths.", "PBEsol": "Converged in the same way in the same cell, with a cutoff of 510 eV. Its points began at r²SCAN+rVV10's, and it had no search of its own for other sites or paths.", "HSE06+D3(BJ)": "Single points on r²SCAN+rVV10's structures, at 510 eV, with the search for lower electronic states. D3 has its published weights, under which its coefficients can jump along a path, so the barriers are HSE06's without it. Only each route's highest saddle was repeated.", "search": "The learned potential PET-MAD-S v1.6.0, corrected to this case's 360 r²SCAN+rVV10 points, proposed the structures. From 31 unlike places it found 15 sites and traced 41 paths between sites. Exchange with the surface's atoms isn't covered. Every energy here is DFT's, but which sites a saddle joins, and the stability of each point in other directions, rest on that corrected potential. Its last rounds also let routes stop at minima beneath the surface that lie above the lowest site, and those then count among its sites.", "left_out": "The energies have no zero-point or thermal part, and no spin–orbit coupling. The cell is neutral, and the surface has no defects but those named."}, "known_errors": ["Against 87 measured barriers on flat faces, mostly of metals, r²SCAN+rVV10's median error is 26% (0.08 eV), more often too high than too low, which misses our mark of 20%. Between cases that share an adatom or a substrate and differ by over 0.1 eV, it has the right order in 169 of 186 pairs, with a mean error of 47% of the mean difference. The measurements have errors too, and those of different laboratories sometimes differ severalfold. Only 9 of them aren't on metals (Ge(001), Si(001), TiO2(110), graphene), and there the median error is 31% (0.09 eV), or 26% in PBEsol.", "Against 26 measured adsorption energies of metal atoms, nearly all on metals, r²SCAN+rVV10's median error is 26% (0.53 eV; always guessing the measured median gives 15%), and it binds too strongly in 21. That misses our mark of 10%.", "A harder search from other starts, begun on another potential, was made for 19 random cases of this sort (4 slower ones, on the less symmetric faces above all, had not ended, and may do worse). It changed 1 of 18 barriers by over 0.03 eV (+0.12 eV), and 3 more had a value in only one of the searches. Rearranged structures are only met by chance, and it met one over 0.1 eV below the usual search's lowest in 4 of those cases. In one its lowest site was 0.1 eV (3%) lower.", "Thicker or wider slabs of this sort weren't tried with an adatom."], "meanings": "An adsorption energy is from the clean slab and the free atom, and is negative where the atom binds. A barrier for hopping is the highest saddle on the lowest route that was found from the adatom's lowest site to a copy of it, less that site's energy. A structure counts as rearranged, and not as a site, if an atom of the slab has left its place, or if the adatom lies over 2 Å below where it would touch the slab from above (by covalent radii).", "doubts": ["Some of these results are doubtful; see the notes after them."], "energies_eV": {"barrier for hopping, in the easiest direction": {"r²SCAN+rVV10": 1.447, "HSE06": 1.308}, "barrier for hopping, in any other direction": {"r²SCAN+rVV10": 1.548, "rev-vdW-DF2": 1.515, "PBEsol": 1.608, "HSE06": 1.568}, "adsorption energy": {"r²SCAN+rVV10": -3.568, "rev-vdW-DF2": -3.53, "PBEsol": -3.978, "HSE06+D3(BJ)": -3.366}, "adsorption energy in the rearranged structure": {"r²SCAN+rVV10": -4.926}}, "not_found": ["rev-vdW-DF2 lacks a value where it didn't converge on such a point near the leading method's.", "PBEsol lacks a value where it didn't converge on such a point near the leading method's."], "agreement_between_methods": ["The barrier for hopping spans 0.139 eV among these 2 methods, or 10% of their mean size.", "The adsorption energy spans 0.612 eV among these 4 methods, or 17% of their mean size.", "They agree on the sign of each energy that more than one of them gives."], "routes_in_r²SCAN+rVV10": {"barrier for hopping, in the easiest direction": "On the corrected potential the route has 7 moves, of 2.1, 2.9, 0.2, 1.8, 1.7, 2.4 and 2.1 Å, and advances by (5.6, -3.7) Å. A move of under 0.3 Å is the surface's own rearrangement, such as a dimer's flip.", "barrier for hopping, in any other direction": "On the corrected potential the route has 5 moves, of 2.1, 2.4, 3.2, 1.2 and 2.2 Å, and advances by (0.7, 7.4) Å."}, "sites_and_saddles_in_r²SCAN+rVV10": {"lowest site": {"nearest_neighbours_A": "1 O at 1.93, 1 O at 2.15, 1 Hf at 2.90, 1 Hf at 2.93, 1 Hf at 3.11", "height_over_the_clean_slab's_outermost_atom_A": 0.67, "most_displaced_atom_of_the_slab": "O, by 0.35 Å", "adatom's_Bader_charge_e": 0.54, "adatom's_Hirshfeld_moment_muB": 0.82, "cell's_moment_muB": 1.0, "highest_filled_and_lowest_empty_level_at_the_sampled_k_points_from_the_vacuum_eV": {"r²SCAN+rVV10": [-4.08, -2.88], "HSE06+D3(BJ)": [-4.24, -2.42]}, "atoms_around_the_adatom_A": "Ta 0.00 0.00 0.00; O 0.02 1.84 -0.58; O -0.15 -0.28 -2.13; Hf 1.31 1.26 -2.26; Hf -2.13 -0.94 -1.78; Hf 1.13 -2.09 -2.01; O -2.69 1.23 -1.20; O -0.83 -2.65 -1.65; O 3.07 1.27 -1.16; O 2.34 -0.55 -2.83; Hf -1.50 3.01 -1.63; O -0.45 2.31 -3.15"}, "saddle of the hop in the easiest direction": {"energy_over_the_lowest_site_eV": 1.447, "nearest_neighbours_A": "1 O at 1.99, 1 O at 2.59, 1 Hf at 2.84, 1 Hf at 3.14", "height_over_the_clean_slab's_outermost_atom_A": 1.33, "most_displaced_atom_of_the_slab": "Hf, by 0.21 Å", "adatom's_Bader_charge_e": 0.36, "adatom's_Hirshfeld_moment_muB": 2.42, "cell's_moment_muB": 3.0, "highest_filled_and_lowest_empty_level_at_the_sampled_k_points_from_the_vacuum_eV": {"r²SCAN+rVV10": [-3.91, -3.06], "HSE06+D3(BJ)": [-4.22, -2.58]}, "adatom's_rough_share_of_the_motion_along_the_path": 0.72, "atoms_around_the_adatom_A": "Ta 0.00 0.00 0.00; O -1.11 -0.34 -1.61; O 1.36 -0.44 -2.16; Hf 0.20 1.48 -2.41; Hf 0.15 -2.21 -2.22; O 1.68 -3.06 -1.35; O 2.18 1.91 -2.61; O -0.41 3.45 -1.89; Hf -2.91 -0.13 -2.76; O -1.85 1.76 -3.21"}, "saddle of the hop in another direction": {"energy_over_the_lowest_site_eV": 1.548, "nearest_neighbours_A": "1 O at 1.95, 1 O at 2.49, 1 Hf at 2.68, 1 Hf at 3.04, 1 O at 3.07, 1 Hf at 3.19", "height_over_the_clean_slab's_outermost_atom_A": 0.9, "most_displaced_atom_of_the_slab": "O, by 0.52 Å", "adatom's_Bader_charge_e": 0.47, "adatom's_Hirshfeld_moment_muB": 0.77, "cell's_moment_muB": 1.0, "highest_filled_and_lowest_empty_level_at_the_sampled_k_points_from_the_vacuum_eV": {"r²SCAN+rVV10": [-4.22, -2.96], "HSE06+D3(BJ)": [-4.35, -2.56]}, "adatom's_rough_share_of_the_motion_along_the_path": 0.54, "atoms_around_the_adatom_A": "Ta 0.00 0.00 0.00; O 0.44 1.63 -0.96; O 0.57 -2.09 -1.22; Hf 1.96 -0.33 -1.80; Hf -1.27 -1.61 -2.24; O 0.03 -0.11 -3.06; Hf -1.31 1.70 -2.36; O -2.41 2.46 -0.91; O -2.55 0.13 -2.53; O 2.98 1.46 -1.82; O 3.51 -1.13 -0.94"}, "other site 1": {"energy_over_the_lowest_site_eV": 0.351, "nearest_neighbours_A": "1 O at 1.90, 1 O at 2.18, 1 Hf at 2.89, 1 Hf at 2.91", "height_over_the_clean_slab's_outermost_atom_A": 0.92, "most_displaced_atom_of_the_slab": "O, by 0.20 Å", "adatom's_Bader_charge_e": 0.52, "adatom's_Hirshfeld_moment_muB": 0.59, "cell's_moment_muB": 1.0, "highest_filled_and_lowest_empty_level_at_the_sampled_k_points_from_the_vacuum_eV": {"r²SCAN+rVV10": [-3.76, -2.71]}, "atoms_around_the_adatom_A": "Ta 0.00 0.00 0.00; O -0.21 -1.69 -0.83; O -0.64 0.70 -1.96; Hf -2.04 -0.88 -1.85; Hf 1.34 1.32 -2.22; O 1.73 -0.67 -2.87; O -3.06 1.04 -1.44; Hf 0.79 -2.61 -2.46; O 3.33 0.91 -1.57; O 0.13 3.12 -2.17; Hf -1.87 2.59 -2.12; O -0.97 -1.72 -3.36; O 2.57 -2.68 -1.39"}, "rearranged structure": {"energy_over_the_lowest_site_eV": -1.359, "nearest_neighbours_A": "1 O at 1.88, 1 O at 2.02, 1 Hf at 2.73, 1 Hf at 3.02, 1 Hf at 3.24", "height_over_the_clean_slab's_outermost_atom_A": 0.71, "most_displaced_atom_of_the_slab": "O, by 1.72 Å, with its neighbours 1 Ta at 1.88, 1 Hf at 2.01 Å", "adatom's_Bader_charge_e": 0.71, "adatom's_Hirshfeld_moment_muB": 0.54, "cell's_moment_muB": 1.0, "highest_filled_and_lowest_empty_level_at_the_sampled_k_points_from_the_vacuum_eV": {"r²SCAN+rVV10": [-4.03, -3.09]}, "atoms_around_the_adatom_A": "Ta 0.00 0.00 0.00; O -1.88 0.09 -0.05; O 1.79 0.65 -0.67; Hf 0.51 1.98 -1.81; Hf -0.02 -2.38 -1.85; Hf -2.60 0.26 -1.92; O 1.98 -1.70 -1.96; O -1.32 1.75 -2.80; O -2.02 -1.69 -2.55; O 1.55 1.01 -3.24; Hf 3.12 -0.03 -2.21; O -0.61 3.71 -1.24"}}, "clean_surface": {"band_edges_on_a_Γ_centred_2x2_mesh_from_the_vacuum_eV": {"r²SCAN+rVV10": [-6.84, -2.36], "HSE06+D3(BJ)": [-7.53, -1.91]}, "the_same_at_the_k_points_of_the_adatom's_runs,_which_can_miss_the_edges": {"r²SCAN+rVV10": [-6.84, -2.36], "HSE06+D3(BJ)": [-7.53, -1.91]}}, "free_atom": {"moment_muB": {"r²SCAN+rVV10": 3.0, "rev-vdW-DF2": 3.0, "PBEsol": 3.0, "HSE06+D3(BJ)": 3.0}}, "notes_on_the_results": {"doubts": ["r²SCAN+rVV10 converged on a lower minimum than the one given, which the search's last paths don't include, so it may have missed a lower site.", "The search met a structure in which the atom has gone beneath the surface, or displaced or reacted with its atoms, and which is 1.36 eV lower in r²SCAN+rVV10. So any barriers are those of a metastable adatom, and the barrier to that structure, which wasn't calculated, may be lower.", "In r²SCAN+rVV10 a path between sites that is lower than the hop leads down into a rearranged structure, on the corrected potential. It wasn't counted as a hop, so the atom may well sink or react before it hops, and no rates are given.", "In r²SCAN+rVV10 and HSE06+D3(BJ) the spin differs between a site and its saddle. The barrier assumes that it changes freely, and a crossing of the two states elsewhere on the path could lie higher."]}, "run_times": ["r²SCAN+rVV10 relaxation of a clean slab (108 atoms): 314 s on 16 vCPUs (AMD EPYC).", "search for sites and paths on the learned potential PET-MAD-S v1.6.0 (109 atoms): 4,348 s on 16 vCPUs (AMD EPYC).", "r²SCAN+rVV10 single points that steer the search in the DFT code, 42 runs (109 atoms): 484 to 3,837 s each on 16 vCPUs (AMD EPYC, AMD EPYC 9755, Intel Xeon, Intel Xeon 6975P-C).", "search for sites and paths on the learned potential PET-MAD-S v1.6.0, corrected to the DFT points so far, 15 runs (109 atoms): 3,717 to 20,431 s each on 16 vCPUs (AMD EPYC, Intel Xeon).", "r²SCAN+rVV10 points that settle a minimum, and its search for lower states, in the DFT code, 5 runs (109 atoms): 1,706 to 3,334 s each on 16 vCPUs (AMD EPYC, Intel Xeon).", "r²SCAN+rVV10 points that settle a saddle, and its search for lower states, in the DFT code, 5 runs (109 atoms): 1,963 to 2,821 s each on 16 vCPUs (AMD EPYC).", "r²SCAN+rVV10 single points that steer the search in the DFT code, 10 runs (109 atoms): 22 to 63 s each on one H100.", "r²SCAN+rVV10 points that settle a saddle, and its search for lower states, in the DFT code, 22 runs (109 atoms): 67 to 719 s each on one H100.", "r²SCAN+rVV10 points that settle a minimum, and its search for lower states, in the DFT code, 4 runs (109 atoms): 83 to 185 s each on one H100.", "r²SCAN+rVV10 single point of a clean slab, with the search for lower states, in the DFT code (108 atoms): 227 s on 16 vCPUs (AMD EPYC).", "r²SCAN+rVV10 states of a free atom in the DFT code (1 atoms): 64 s on 8 vCPUs (AMD EPYC).", "r²SCAN+rVV10 single point of a clean slab, for its band edges, in the DFT code (108 atoms): 9 s on one H200.", "r²SCAN+rVV10 single points for the adatom's vibrations in the DFT code, 3 runs (109 atoms): 45 to 52 s each on one H100.", "rev-vdW-DF2 relaxation of a clean slab, 2 runs (108 atoms): 100 to 185 s each on 16 vCPUs (AMD EPYC, Intel Xeon 6975P-C).", "rev-vdW-DF2 single point of a clean slab, with the search for lower states, in the DFT code (108 atoms): 292 s on 16 vCPUs (Intel Xeon).", "rev-vdW-DF2 states of a free atom in the DFT code (1 atoms): 44 s on 8 vCPUs (AMD EPYC).", "rev-vdW-DF2 points that settle a saddle, and its search for lower states, in the DFT code, 2 runs (109 atoms): 72 to 89 s each on one H100.", "rev-vdW-DF2 points that settle a minimum, and its search for lower states, in the DFT code (109 atoms): 75 s on one H100.", "PBEsol relaxation of a clean slab, 2 runs (108 atoms): 100 to 491 s each on 16 vCPUs (Intel Xeon, Intel Xeon 6975P-C).", "PBEsol single point of a clean slab, with the search for lower states, in the DFT code (108 atoms): 836 s on 16 vCPUs (Intel Xeon).", "PBEsol states of a free atom in the DFT code (1 atoms): 22 s on 8 vCPUs (AMD EPYC).", "PBEsol points that settle a saddle, and its search for lower states, in the DFT code, 2 runs (109 atoms): 68 to 87 s each on one H100.", "PBEsol points that settle a minimum, and its search for lower states, in the DFT code (109 atoms): 65 s on one H100.", "HSE06+D3(BJ) single point of a clean slab, with the search for lower states, in the DFT code (108 atoms): 1,748 s on 32 vCPUs (AMD EPYC).", "HSE06+D3(BJ) states of a free atom in the DFT code (1 atoms): 63 s on 8 vCPUs (AMD EPYC).", "HSE06+D3(BJ) single point of a clean slab, for its band edges, in the DFT code (108 atoms): 179 s on 32 vCPUs (AMD EPYC).", "HSE06+D3(BJ) single points, with the search for lower states, in the DFT code (109 atoms): 481 s on one H100."]}